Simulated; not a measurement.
{"formula": "V5Ir", "space_group": "Cmmm", "property": "orbital make-up of the electronic states", "method": {"name": "r²SCAN, with Löwdin's projections of the states", "program": "our DFT code", "known_error": "In our tests on 61 crystals, our DFT code and VASP agreed within 0.05 eV on a centre and 1 point on a share nine times in ten, but another choice of orbitals often changes a share by 10 to 60% of itself, and typically moves a centre by 0.1 eV, or by 0.3 for an early metal's d and 0.7 for a metal's p."}, "notes": ["Our DFT code projects the states on free atoms' orbitals, made orthogonal by Löwdin's method, and our own script averages over energy, so counts and shares are approximate.", "A shell's centre is the mean energy of the middle 80% of its filled states, over all its element's atoms, and its marks are the means around their 10% and 90% points. Its count includes its share of the bonds, so a formally empty shell has one too.", "Energies are from the Fermi level, and states are counted down to −12 eV, or −17 for V 3d. A shell may have gaps between its marks, so its centre is a mean and needn't be a level. Weight in a distant band can pull a mark far out, and the centre too.", "Densities of states are of both spins, and are converged to about 5%, except beside narrow peaks and in dips. Those at the Fermi level are averaged over about 0.1 eV, so beside a steep edge they take in its tail.", "The rest of the states lies in shells that aren't named, such as most elements' outer s, or in no orbital, as between the atoms. Most metals' empty p shells aren't projected on, so their neighbours' counts and shares take in part of that weight.", "These states are calculated without spin–orbit coupling, which would split Ir 5d."], "structure": {"cell": {"a": 4.297, "b": 12.512, "c": 2.956}, "sites": [["V", "2a", 0, 0, 0], ["V", "4i", 0, 0.3294, 0], ["V", "4j", 0, 0.1658, 0.5], ["Ir", "2c", 0.5, 0, 0.5]], "relaxed_in": "r²SCAN", "starting_structure": "a calculated one from the Alexandria database"}, "values": {"filled_shells": {"V 3d": {"electrons_per_atom": 4.0, "centre_eV": -1.6, "lower_mark_eV": -3.9, "upper_mark_eV": -0.4}, "Ir 5d": {"electrons_per_atom": 7.9, "centre_eV": -4.12, "lower_mark_eV": -5.3, "upper_mark_eV": -2.1}}, "states_at_the_fermi_level_per_eV_per_atom": 0.68, "mean_states_per_eV_per_atom_in_ranges_from_the_fermi_level": {"−1.5 to 0 eV": 1.32, "−0.3 to 0 eV": 0.89, "0 to 0.3 eV": 0.66, "0 to 1.5 eV": 0.99}, "shares_at_the_fermi_level_percent": {"V 3d": 81, "Ir 5d": 5, "the rest": 14}, "states_at_the_fermi_level_per_eV_per_atom_of_its_element": {"V 3d": 0.66, "Ir 5d": 0.2}}, "ground_state": {"method": "r²SCAN", "program": "our DFT code", "energy_above_hull_meV_per_atom": 40, "magnetic_order": "none"}, "notes_on_the_results": {"notes": ["Within 1.5 eV of the Fermi level the density of states, per eV and atom and averaged over about 0.1 eV, is highest (1.80) at −0.60 eV. It stays above half of that from −1.98 to −0.18 eV. Within 1.5 eV of the Fermi level it is lowest (0.54) at +0.45 eV."]}, "run_times": {"this_property": ["Our DFT code, r²SCAN single point with density of states (6 atoms, 972 k-points, 5,632-point k-mesh for the density of states): 19 s on 16 vCPUs (AMD EPYC)."]}}